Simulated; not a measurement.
{"formula": "V3MnFe", "space_group": "C2/m", "property": "magnetocrystalline anisotropy and orbital moments", "method": {"name": "r²SCAN with spin–orbit coupling, in the projected form, by second variation, summed by tetrahedra, without the spins' canting", "program": "dft", "known_error": "On 20 ferromagnetic metals in our tests, given their measured structures and orders, it had the measured easy direction for 16 and the anisotropy constant within a factor of two for 10, but another order can reverse its sign. r²SCAN has no unique form for spins that can tilt. On 60 random magnets with small cells, in the DFT code but with smearing, older PAW data and coarser k-meshes, the spin–orbit part in its multicollinear form, which we trust less, differed from the projected form's by a median of 21%, and had the other sign for 6."}, "notes": ["In the calculated order, spins are opposed in all of the Mn–V2 pairs at 2.47 Å and in all of the Fe–V3 pairs at 2.48 Å. An element's sites are numbered as they come in the structure. The real crystal's pattern can be another.", "The anisotropy is for 0 K, and includes the dipolar energy. We haven't tested the orbital moments against measurements.", "The remaining notes are on the crystal's structure and ground state.", "r²SCAN puts the magnetic metals Cr, Fe and Co too low in energy beside many of their compounds, so one that has been made can seem unstable, most of all where that element is among its competing phases.", "r²SCAN can give a metal moments that are too large, or that the real one lacks, and can choose the wrong order."], "caution": "The crystal's structure or ground state is in some doubt; see the notes after the results.", "values": {"anisotropy_constant_MJ_per_m3": 0.03, "anisotropy_energy_meV_per_magnetic_atom": 0.0023, "easy_axis": "b", "hard_axis": "[1 0 0.32]", "direction_is_clear_of_the_k_point_error": true, "spin_magnetisation_T": 0.13, "orbital_moments_μB": {"spins along b": {"V1": -0.014, "V2": -0.014, "V3": -0.014, "Mn": 0.009, "Fe": 0.036}, "spins along [0.01 0 1]": {"V1": -0.017, "V2": -0.014, "V3": -0.011, "Mn": 0.009, "Fe": 0.037}}}, "structure": {"cell": {"a": 8.804, "b": 4.092, "c": 7.048, "beta": 105.46}, "sites": [["V", "4i", 0.0561, 0, 0.3516], ["V", "4i", 0.2502, 0, 0.7535], ["V", "4i", 0.445, 0, 0.1482], ["Mn", "4i", 0.1503, 0, 0.049], ["Fe", "4i", 0.3507, 0, 0.4503]], "relaxed_in": "r²SCAN", "starting_structure": "a calculated one from the Alexandria database"}, "ground_state": {"method": "r²SCAN", "program": "dft", "energy_above_hull_meV_per_atom": 112, "magnetic_order": "ferrimagnetic", "kind_of_order_is_decided_in_this_method": false}, "notes_on_the_results": {"notes": ["Spin–orbit coupling is added to the collinear state by second variation. In r²SCAN the spin moments within atomic spheres are V1 −0.53, V2 −0.81, V3 −0.52, Mn 1.13, Fe 1.99 μB. The magnetic atoms are taken to be those of V1, V2, V3, Mn and Fe.", "The easiest direction is b. Spins along [0.01 0 1] cost 0.0023 meV per magnetic atom more, and along [1 0 0.32], the hardest, 0.0119. The barrier between the first two is K = 0.0301 MJ/m³, to within about 0.0071 from the k-points and how they are summed.", "In meV per magnetic atom, the energy along [0.01 0 1] less that along b is made of +0.0007 from spin–orbit coupling in second variation with smearing, +0.0009 from removing the smearing and +0.0007 from the dipolar fields between the atoms (without a sample's shape). Half the change in each element's spin–orbit energy is V −0.0006, Mn +0.0004, Fe +0.0009. That splits what two elements cause together equally between them, and would add up to the first part if second order were exact. The shares leave out what removing the smearing adds, so they are at best a rough guide to which element causes the anisotropy.", "Orbital moments are means over a site's atoms, projected on orthogonalised (Löwdin) atomic orbitals, in second variation, and positive where parallel to the atom's spin.", "The anisotropy field 2|K|/M would be 0.58 T and the hardness 1.49, but no field, magnetic hardness or energy product is given as a value where μ₀M is under 0.2 T.", "The dipolar part is summed over the spin density of the run without spin–orbit coupling. It leaves out each atom's field on itself, taking an atom to be all the points that lie nearest to it. With touching spheres as the atoms, it would be +0.0006 meV per magnetic atom, in place of +0.0007.", "In its projected form, r²SCAN sees the spin density only along the direction that is being tested, so a tilt of the spins away from that direction has no exchange field. Symmetry lets the spins cant when they lie along some of these directions. The projected form leaves out the energy of that canting, which can exceed the whole anisotropy, and reverse its sign.", "The finest k-mesh has 3,240 points. The directions' energies are summed on it by tetrahedra, which have no smearing but converge more slowly with the k-mesh. The density, the spin and orbital moments and the elements' shares have a Gaussian smearing of 0.1 eV. The PAW data and the cutoff, of 561 eV, are the defaults of the DFT code.", "The remaining notes are on the crystal's structure and ground state.", "The magnetic order is undecided, since the lowest states are too close to rank with confidence."]}, "run_times": {"this_property": ["r²SCAN single point (10 atoms, 405 k-points, spin-polarised): 48 s on 8 vCPUs (Intel Xeon).", "NumPy and SciPy, dipolar sum over the spin density: 4 s on 8 vCPUs (Intel Xeon).", "r²SCAN single point with force-theorem magnetic anisotropy, continued from the converged state (10 atoms, 405 k-points, 3,240-point k-mesh for the non-self-consistent bands, spin-polarised): 7.8 min on 8 vCPUs (Intel Xeon).", "Together these used 69 vCPU-minutes."]}}